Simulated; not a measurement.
{"formula": "Pd8Sb2S", "space_group": "C2/m", "property": "band gap", "method": {"name": "HSE06, without phonons or spin–orbit coupling, but for the values that name the coupling", "program": "dft", "known_error": "In our tests HSE06 closed several narrow gaps, of up to 0.3 eV, and an optical one of 0.75 eV. A zero can also be false where the real crystal has a lower symmetry."}, "notes": ["The calculation keeps the crystal's symmetry, so it could miss a gap that needs orbitals or charges to order, or atoms to pair."], "caution": "The crystal's structure or ground state is in some doubt; see the notes after the results.", "values": {"band_gap_eV": 0.0, "band_gap_with_spin_orbit_eV": 0.0}, "structure": {"cell": {"a": 14.618, "b": 4.428, "c": 5.929, "beta": 110.95}, "sites": [["Pd", "4i", 0.1037, 0, 0.4087], ["Pd", "4i", 0.1517, 0, 0.9342], ["Pd", "4i", 0.3022, 0, 0.7404], ["Pd", "4i", 0.4851, 0, 0.2228], ["Sb", "4i", 0.3239, 0, 0.3176], ["S", "2a", 0, 0, 0]], "relaxed_in": "r²SCAN", "starting_structure": "a guess, made by putting other elements into a known structure and scaling its cell"}, "ground_state": {"method": "r²SCAN", "program": "dft", "energy_above_hull_meV_per_atom": 72, "band_gap_eV": 0.0, "band_gap_with_spin_orbit_eV": 0.0, "magnetic_order": "none"}, "notes_on_the_results": {"notes": ["When HSE06 is made self-consistent with spin–orbit coupling, there is still no gap.", "The remaining notes are on the crystal's structure and ground state.", "The crystal's relaxation moved far from the starting structure."]}, "run_times": {"this_property": ["HSE06 single point with band energies (11 atoms, 100 k-points, bands at 10 k-points): 44 s on 16 vCPUs (Intel Xeon).", "HSE06 single point (11 atoms, 100 k-points): 37 s on 16 vCPUs (Intel Xeon).", "r²SCAN+SOC single point with band energies (11 atoms, 160 k-points, with a search for the band edges over many further k-points): 79 s on 16 vCPUs (Intel Xeon).", "HSE06+SOC single point with band energies (11 atoms, 100 k-points, bands at 4 k-points): 7.2 min on 32 vCPUs (Intel Xeon).", "Together these used 4.6 vCPU-hours."]}}